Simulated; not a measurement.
{"formula": "Ta3O7F", "space_group": "Cmmm", "property": "refractive index and optical absorption", "method": {"name": "r²SCAN by independent particles, moved to HSE06's gap, without excitons, local fields, phonons or spin–orbit coupling", "program": "dft", "known_error": "In our tests on 54 crystals with direct gaps over 1.2 eV, it missed the refractive index measured below the gap by 3% on average, while Abbe numbers were about a quarter too high, and absorption near the edge was often only half the measured."}, "notes": ["The onsets share the error of HSE06's gap. In our tests on 25 oxides of early transition metals to which it gave 2 to 4 eV, HSE06 missed the measured gap, mostly an edge of absorption, by 0.4 eV on average, and was usually too wide.", "Coordinates of k are in the reciprocal axes of the conventional cell.", "The remaining notes are on the crystal's structure and ground state.", "The gap in r²SCAN is typically 20 to 30% too narrow, by our tests."], "caution": "The crystal's structure or ground state is in some doubt; see the notes after the results.", "values": {"refractive_index_at_long_wavelengths": 2.15, "electronic_permittivity": 4.62, "refractive_index_at_589_nm": 2.21, "refractive_index_at_589_nm_by_polarisation": {"along a": 2.08, "along b": 2.08, "along c": 2.47}, "birefringence_at_long_wavelengths": 0.337, "birefringence_at_589_nm": 0.393, "abbe_number": 25, "onset_of_direct_absorption_at_1_per_μm_eV": 4.45, "onset_above_band_gap_eV": 0.68, "onset_of_direct_absorption_at_10_per_μm_eV": 4.71, "direct_absorption_at_589_nm_per_μm": 0, "efficiency_of_an_ideal_solar_cell_0.5_μm_thick_by_direct_absorption_percent": 0.0}, "structure": {"cell": {"a": 6.443, "b": 10.71, "c": 3.843}, "sites": [["Ta", "2a", 0, 0, 0], ["Ta", "4i", 0, 0.302, 0], ["O", "2d", 0, 0, 0.5], ["O", "4j", 0, 0.3147, 0.5], ["O", "8p", 0.1913, 0.1463, 0], ["F", "2b", 0.5, 0, 0]], "relaxed_in": "r²SCAN", "starting_structure": "a calculated one from the Materials Project"}, "ground_state": {"method": "r²SCAN", "program": "dft", "energy_above_hull_meV_per_atom": 0, "magnetic_order": "none"}, "notes_on_the_results": {"notes": ["Every transition is moved up by 0.97 eV, which makes the least direct gap 4.42 eV, as in HSE06. The band gap in HSE06 is 3.77 eV, and without phonons nothing is absorbed between the two.", "The transition across r²SCAN's least direct gap, at the zone-boundary point k = (0.5, 0.5, 0), is weak: its Kane energy 2|p|²/m is 0.87 eV, as a mean over polarisations (0.00 along a, 0.00 along b and 2.6 along c). The first transition at that point whose mean Kane energy is 1 eV or more lies 0.30 eV higher.", "Some polarisation reaches 1 per μm at 4.42 eV, and at 4.65 eV all of them do, a spread of 0.23 eV. By axis, it is first reached at 4.63 eV along a, 4.65 eV along b and 4.42 eV along c.", "Up to 11 eV, the mean ε₂, smoothed, has peaks of 5.1 at 5.4 eV, 5.6 at 6.6 eV, 5.2 at 7.5 eV and 4.1 at 9.3 eV.", "The remaining notes are on the crystal's structure and ground state.", "Learned potentials relaxed some other structures of this formula and put them higher, and DFT didn't calculate them, so one may still be lower."]}, "run_times": {"this_property": ["HSE06 single point with band energies (11 atoms, 90 k-points, bands at 5 k-points): 13 s on 16 vCPUs (AMD EPYC).", "r²SCAN single point with independent-particle optics, 2 runs (11 atoms, 120 k-points): 9 s (1 k-point for the optics, 33 empty bands) and 96 s (46 empty bands) on 4 vCPUs.", "Together these used 10 vCPU-minutes."]}}